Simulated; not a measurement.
{"formula": "IrBiP", "space_group": "P2_1/c", "property": "infrared spectrum", "method": {"name": "r²SCAN, from the harmonic vibrations at Γ and the Born charges", "program": "dft", "known_error": "In our tests of r²SCAN on 200 measured infrared and Raman lines of 41 crystals, half of the frequencies were within 1.6% and nine in ten within 7%, soft ones worst, but no intensity was compared with a measurement."}, "notes": ["By symmetry, the optical modes are 9Ag + 9Bg, seen in Raman spectra alone; and 8Au + 7Bu, seen in infrared spectra alone.", "Only a few kinds of bond are examined in naming a mode's motion, so it may also stretch others.", "The lines are at their harmonic, transverse frequencies. Stability away from Γ wasn't calculated. Intensities are areas, averaged over directions and for a mole of the formula as it's written. A relative one has the largest as 100, and is null where symmetry forbids the line. Brackets give the direction of the field that is absorbed. Only the main shares of the kinetic energy are given.", "The values leave out spin–orbit coupling.", "The remaining notes are on the crystal's structure and ground state.", "Without spin–orbit coupling, the gap in r²SCAN of a compound of Pb, Bi or Po can be far wider than the real one, as it is in PbTe and Bi₂Te₃."], "caution": "Some of these results are doubtful; see the notes after them.", "structure": {"cell": {"a": 6.415, "b": 6.31, "c": 6.387, "beta": 112.63}, "sites": [["Ir", "4e", 0.1953, 0.0253, 0.2001], ["Bi", "4e", 0.3444, 0.6243, 0.1426], ["P", "4e", 0.1435, 0.14, 0.8321]], "relaxed_in": "r²SCAN", "starting_structure": "a calculated one from the Open Quantum Materials Database"}, "values": {"infrared_active_lines": 15, "strongest_line_cm-1": null}, "ground_state": {"method": "r²SCAN", "program": "dft", "energy_above_hull_meV_per_atom": 9, "magnetic_order": "none"}, "notes_on_the_results": {"notes": ["In r²SCAN the gap is only 0.22 eV, under the 0.3 eV that we ask of an infrared spectrum. So the spectrum's numbers are only as calculated, and none but the number of lines counts as a value.", "The Born charges, as means over directions and each element's atoms, are −5.94 for Ir, 3.02 for Bi and 2.92 for P. A line's dipole needn't follow from the mean Born charges, since their principal values run from −6.78 to −4.72 for Ir and from 1.93 to 3.81 for P."]}, "run_times": {"this_property": ["r²SCAN DFPT Γ-point phonons, permittivity and Born charges with their ground state (12 atoms, 180 k-points, 640-point k-mesh for the density and further k-points of its own for the field's response): 7.4 min on 16 vCPUs (Intel Xeon)."]}}